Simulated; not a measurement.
{"subject": "Diffusion of one Mo adatom on W(110) with Mg in a quarter of its top layer", "series": ["Adatoms on W(110) with Mg in a quarter of its top layer, in which the adatom changes", "Mo adatoms on W(110), with a solute in a quarter of its top layer, in which the solute changes"], "substrate": "The cell has Mg₄W₆₀ and one adatom, in 10.95 × 10.95 Å at 109°, and is 22.2 Å high. It was cut from the bcc crystal (a = 3.162 Å in r²SCAN+rVV10), with close-packed rows along x, and its lowest 32 atoms are held. The added element's arrangement is a chosen model, p(2×2), and wasn't compared with others, such as mixed, clustered or misfitted ones. The clean slab was relaxed in each semilocal method, also from one random shake, which found nothing lower by over 0.02 eV. No other reconstruction was tried, whatever the real face does.", "method": {"r²SCAN+rVV10": "Plane-wave PAW in the DFT code, with a cutoff of 450 eV (the middle of a smooth one), 3 × 3 k-points centred on Γ, Gaussian smearing of 0.15 eV extrapolated to zero, and a dipole correction. Spin is collinear, with a free moment. Each site and saddle is converged to 0.03 eV/Å on DFT's own forces, and each saddle's DFT curvature along its path is negative or nearly zero, unless a doubt says otherwise. Forces had an SCF tolerance of 1e-6 eV an atom, which is looser than the default. Each energy had the default, and the program's search for lower electronic states.", "PBEsol": "Converged in the same way at its own lattice constant (-0.2%), with a cutoff of 420 eV. Its points began at r²SCAN+rVV10's, and it had no search of its own for other sites or paths.", "RPBE": "Converged in the same way at its own lattice constant (+1.1%), with a cutoff of 420 eV. Its points began at r²SCAN+rVV10's, and it had no search of its own for other sites or paths.", "search": "The learned potential PET-MAD-S v1.6.0 and then PET-OMAD-S v1.0.0, corrected to this case's 32 r²SCAN+rVV10 points, proposed the structures. From 14 unlike places it found 2 sites and traced 4 paths between sites, and 2 exchanges with one surface atom, of which DFT followed the lowest if it came within about 0.6 eV of the hops. Every energy here is DFT's, but which sites a saddle joins, and the stability of each point in other directions, rest on that corrected potential.", "left_out": "The energies have no zero-point or thermal part, and no spin–orbit coupling. The cell is neutral, and the surface has no defects but those named."}, "known_errors": ["No measurement on a strained, capped, alloyed or partly covered metal was compared. Against 87 measured barriers on flat faces, mostly of metals, r²SCAN+rVV10's median error is 26% (0.08 eV), more often too high than too low, which misses our mark of 20%. Between cases that share an adatom or a substrate and differ by over 0.1 eV, it has the right order in 169 of 186 pairs, with a mean error of 47% of the mean difference. The measurements have errors too, and those of different laboratories sometimes differ severalfold. On the 67 that all three have, the median errors are 25% in r²SCAN+rVV10, 26% in PBEsol and 19% in RPBE.", "Against 26 measured adsorption energies of metal atoms, nearly all on metals, r²SCAN+rVV10's median error is 26% (0.53 eV; always guessing the measured median gives 15%), and it binds too strongly in 21. That misses our mark of 10%.", "A harder search from other starts, begun on another potential, was made for 24 random cases of this sort. It changed none of 31 barriers by over 0.03 eV, and 2 more had a value in only one of the searches. Rearranged structures are only met by chance, and it met one over 0.1 eV below the usual search's lowest in 1 of those cases. In one its lowest site was 1.6 eV (20%) higher.", "In 15 random cases on flat metals, two more layers with a finer k-mesh and more vacuum changed barriers by a mean of 0.01 eV (2% of their mean size) and at most 0.03 eV, and adsorption energies by a mean of 0.04 eV (1% or less of their mean size) and at most 0.14 eV. In 1 case the larger cell gave no barrier. In one more the two cells' lowest sites were unlike structures, 2.8 eV apart.", "In 11 random cases on flat metals, a wider cell changed barriers by a mean of 0.01 eV (3% of their mean size) and at most 0.07 eV, and adsorption energies by a mean of 0.04 eV (1% of their mean size) and at most 0.11 eV. In one more the two cells' lowest sites were unlike structures, 1.1 eV apart."], "meanings": "An adsorption energy is from the clean slab and the free atom, and is negative where the atom binds. A barrier for hopping is the highest saddle on the lowest route that was found from the adatom's lowest site to a copy of it, less that site's energy. A structure counts as rearranged, and not as a site, if an atom of the slab has left its place, or if the adatom lies over 2 Å below where it would touch the slab from above (by covalent radii). In an exchange the adatom takes a surface atom's place, and that atom becomes the adatom. Its barrier also counts from the lowest site.", "energies_eV": {"barrier for hopping, in the easiest direction": {"r²SCAN+rVV10": 2.136, "PBEsol": 2.367, "RPBE": 2.139}, "barrier for exchange with a surface atom": {"r²SCAN+rVV10": 2.314, "PBEsol": 2.246, "RPBE": 2.173}, "adsorption energy": {"r²SCAN+rVV10": -5.39, "PBEsol": -6.407, "RPBE": -5.232}, "energy after an exchange, from the adatom's lowest site": {"r²SCAN+rVV10": -1.694}}, "agreement_between_methods": ["The barrier for hopping spans 0.231 eV among these 3 methods, or 10% of their mean size.", "The adsorption energy spans 1.175 eV among these 3 methods, or 21% of their mean size.", "Of the easiest hop and exchange, the easiest hop is lower in r²SCAN+rVV10 and RPBE, while exchange is lower in PBEsol.", "They agree on the sign of each energy that more than one of them gives."], "rates_per_second": {"about": "At 25, 100, 250 and 400 °C, for crossing one copy of that saddle from the site that its barrier counts from, by transition-state theory with no tunnelling or recrossing. Every method takes r²SCAN+rVV10's prefactors, which treat the adatom alone, on a held slab, as a quantum harmonic oscillator. The prefactors haven't been checked against measurements, and an error of 0.1 eV in a barrier changes a rate 49-fold at 25 °C and 5.6-fold at 400 °C.", "hopping, in the easiest direction": {"prefactor": "1.7e13, 1.7e13, 1.7e13, 1.7e13 (from vibrations of 3.7, 3.7 and 7.4 THz at the site, and 1.1 and 5.6 THz across the saddle)", "r²SCAN+rVV10": "1.4e-23, 2.4e-16, 4.4e-8, 1.7e-3", "PBEsol": "1.7e-27, 1.8e-19, 2.6e-10, 3.2e-5", "RPBE": "1.2e-23, 2.2e-16, 4.1e-8, 1.6e-3", "fastest_over_slowest": "8.0e3, 1.3e3, 1.7e2, 54"}, "exchange with a surface atom": {"prefactor": "1.7e13, 1.7e13, 1.7e13, 1.7e13 (assumed to be that for hopping in the easiest direction, so these rates may be tenfold off or more)", "r²SCAN+rVV10": "1.3e-26, 9.5e-19, 8.5e-10, 7.9e-5", "PBEsol": "1.9e-25, 7.9e-18, 3.9e-9, 2.5e-4", "RPBE": "3.2e-24, 7.6e-17, 1.9e-8, 8.9e-4", "fastest_over_slowest": "2.4e2, 80, 23, 11"}}, "routes_in_r²SCAN+rVV10": {"barrier for hopping, in the easiest direction": "Routes of this height span the whole plane. On the corrected potential one of them has 2 moves, of 3.4 and 2.1 Å, and advances by (-1.8, 5.2) Å.", "barrier for exchange with a surface atom": "On the corrected potential the Mg atom that is pushed out ends 5.2 Å from where the adatom was."}, "sites_and_saddles_in_r²SCAN+rVV10": {"lowest site": {"place": "0.2 Å from a threefold site", "nearest_neighbours_A": "2 W at 2.48, 1 W at 2.55", "height_over_the_clean_slab's_outermost_atom_A": 1.13, "most_displaced_atom_of_the_slab": "Mg, by 0.10 Å", "adatom's_Bader_charge_e": -0.41, "adatom's_Hirshfeld_moment_muB": 0.0, "change_in_the_work_function_eV": -0.39, "atoms_around_the_adatom_A": "Mo 0.00 0.00 0.00; W -0.49 -1.59 -1.84; W 1.34 0.99 -1.83; W -1.47 1.04 -1.80; Mg 2.26 -1.60 -1.09; Mg 0.36 3.53 -1.06; Mg -3.21 -1.51 -1.06; W 0.44 -0.31 -3.99"}, "saddle of the hop": {"energy_over_the_lowest_site_eV": 2.136, "place": "0.2 Å from the site atop an atom", "nearest_neighbours_A": "1 W at 2.29", "height_over_the_clean_slab's_outermost_atom_A": 1.49, "most_displaced_atom_of_the_slab": "Mg, by 0.10 Å", "adatom's_Bader_charge_e": -0.17, "adatom's_Hirshfeld_moment_muB": 2.69, "cell's_moment_muB": 2.31, "change_in_the_work_function_eV": -0.38, "adatom's_rough_share_of_the_motion_along_the_path": 0.92, "atoms_around_the_adatom_A": "Mo 0.00 0.00 0.00; W 0.19 -0.04 -2.28; Mg -2.58 -0.03 -1.58; Mg 2.90 -0.05 -1.45; W -0.74 2.54 -2.16; W 1.11 -2.62 -2.17; W -1.66 -2.64 -2.24; W 2.03 2.56 -2.25"}, "saddle of the exchange": {"energy_over_the_lowest_site_eV": 2.314, "nearest_neighbours_A": "2 W at 2.41", "height_over_the_clean_slab's_outermost_atom_A": 1.06, "most_displaced_atom_of_the_slab": "Mg, by 2.20 Å, with its neighbours 1 W at 2.82, 1 W at 2.83, 1 Mo at 3.06 Å", "adatom's_Bader_charge_e": -0.22, "adatom's_Hirshfeld_moment_muB": 1.09, "cell's_moment_muB": 0.72, "change_in_the_work_function_eV": -0.61, "adatom's_rough_share_of_the_motion_along_the_path": 0.69, "atoms_around_the_adatom_A": "Mo 0.00 0.00 0.00; W 1.36 0.89 -1.78; W -0.39 -1.58 -1.78; Mg -2.46 1.73 0.54; W 2.40 -1.70 -1.71; W 0.60 3.45 -1.71; W -3.05 -1.72 -1.71; W 0.57 -0.41 -3.95"}, "end of the exchange": {"energy_over_the_lowest_site_eV": -1.694, "nearest_neighbours_A": "2 W at 2.66, 2 W at 2.68, 2 W at 2.75, 1 W at 3.13, 1 W at 3.17", "height_over_the_clean_slab's_outermost_atom_A": -0.6, "most_displaced_atom_of_the_slab": "Mg, by 2.89 Å, with its neighbours 2 W at 2.78, 1 W at 3.00, 1 Mo at 3.22 Å", "place": "in the place of the atom that it pushed out", "adatom's_Bader_charge_e": 0.0, "adatom's_Hirshfeld_moment_muB": 0.0, "change_in_the_work_function_eV": -0.54, "atoms_around_the_adatom_A": "Mo 0.00 0.00 0.00; W -0.81 2.53 -0.12; W -2.66 -0.08 -0.12; W 0.88 -2.53 -0.11; W 2.68 0.01 -0.11; W 0.94 1.28 -2.25; W -0.89 -1.31 -2.25; W -1.78 1.26 -2.25; W 1.83 -1.29 -2.25; W 1.89 2.59 -0.09; W -1.81 -2.64 -0.08; Mg -1.97 1.39 2.14"}, "other site 1": {"energy_over_the_lowest_site_eV": 1.317, "nearest_neighbours_A": "1 W at 2.40, 2 W at 2.55", "height_over_the_clean_slab's_outermost_atom_A": 1.16, "most_displaced_atom_of_the_slab": "Mg, by 1.14 Å, with its neighbours 1 Mo at 2.71, 2 W at 2.86, 1 W at 2.90, 2 W at 3.02 Å", "adatom's_Bader_charge_e": -0.5, "adatom's_Hirshfeld_moment_muB": 0.0, "change_in_the_work_function_eV": -0.4, "atoms_around_the_adatom_A": "Mo 0.00 0.00 0.00; W 0.86 1.21 -1.88; W 1.03 -1.55 -1.75; W -1.80 0.45 -1.75; Mg -1.55 -2.19 -0.31; W -0.19 -0.28 -4.02; W -0.12 3.71 -1.90; W 3.55 1.12 -1.90"}}, "clean_surface": {"work_function_eV": {"r²SCAN+rVV10": 4.59, "PBEsol": 4.5, "RPBE": 4.29}}, "free_atom": {"moment_muB": {"r²SCAN+rVV10": 6.0, "PBEsol": 6.0, "RPBE": 6.0}}, "run_times": ["r²SCAN+rVV10 relaxation of a bulk metal in the DFT code (1 atoms): 9 s on 8 vCPUs (AMD EPYC).", "r²SCAN+rVV10 relaxation of a clean slab (64 atoms): 452 s on 16 vCPUs (AMD EPYC).", "search for sites and paths on the learned potential PET-MAD-S v1.6.0 (65 atoms): 633 s on 8 vCPUs (AMD EPYC).", "r²SCAN+rVV10 single points that steer the search in the DFT code, 7 runs (65 atoms): 171 to 766 s each on 16 vCPUs (AMD EPYC, AMD EPYC 9755, Intel Xeon, Intel Xeon Platinum 8259CL).", "search for sites and paths on the learned potential PET-OMAD-S v1.0.0, corrected to the DFT points so far (65 atoms): 393 s on 16 vCPUs (AMD EPYC).", "search for sites and paths on the learned potential PET-OMAD-S v1.0.0, corrected to the DFT points so far, 2 runs (65 atoms): 179 to 422 s each on 8 vCPUs (AMD EPYC, Intel Xeon).", "r²SCAN+rVV10 points that settle a minimum, and its search for lower states, in the DFT code, 3 runs (65 atoms): 555 to 745 s each on 16 vCPUs (AMD EPYC).", "r²SCAN+rVV10 points that settle a saddle, and its search for lower states, in the DFT code, 2 runs (65 atoms): 983 to 2,212 s each on 16 vCPUs (Intel Xeon).", "r²SCAN+rVV10 single point of a clean slab, with the search for lower states, in the DFT code (64 atoms): 566 s on 16 vCPUs (Intel Xeon).", "r²SCAN+rVV10 states of a free atom in the DFT code (1 atoms): 25 s on 8 vCPUs (AMD EPYC).", "r²SCAN+rVV10 single points for the adatom's vibrations in the DFT code, 2 runs (65 atoms): 270 to 407 s each on 16 vCPUs (AMD EPYC, AMD EPYC 9R45).", "PBEsol relaxation of a bulk metal in the DFT code (1 atoms): 8 s on 8 vCPUs (AMD EPYC).", "PBEsol relaxation of a clean slab, 2 runs (64 atoms): 22 to 315 s each on 16 vCPUs (AMD EPYC).", "PBEsol single point of a clean slab, with the search for lower states, in the DFT code (64 atoms): 453 s on 16 vCPUs (Intel Xeon).", "PBEsol states of a free atom in the DFT code (1 atoms): 10 s on 8 vCPUs (AMD EPYC).", "PBEsol points that settle a minimum, and its search for lower states, in the DFT code (65 atoms): 593 s on 16 vCPUs (Intel Xeon).", "PBEsol points that settle a saddle, and its search for lower states, in the DFT code, 2 runs (65 atoms): 389 to 940 s each on 16 vCPUs (AMD EPYC 9755, AMD EPYC 9R45).", "RPBE relaxation of a bulk metal in the DFT code (1 atoms): 7 s on 8 vCPUs (AMD EPYC).", "RPBE relaxation of a clean slab, 2 runs (64 atoms): 23 to 275 s each on 16 vCPUs (AMD EPYC).", "RPBE single point of a clean slab, with the search for lower states, in the DFT code (64 atoms): 420 s on 16 vCPUs (Intel Xeon).", "RPBE states of a free atom in the DFT code (1 atoms): 9 s on 8 vCPUs (AMD EPYC).", "RPBE points that settle a minimum, and its search for lower states, in the DFT code (65 atoms): 388 s on 16 vCPUs (Intel Xeon).", "RPBE points that settle a saddle, and its search for lower states, in the DFT code, 2 runs (65 atoms): 459 to 559 s each on 16 vCPUs (AMD EPYC)."]}